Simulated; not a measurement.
{"formula": "GaAlSb2", "space_group": "P-4m2", "property": "second-order optical susceptibility", "method": {"name": "r²SCAN perturbation theory to third order, for the electrons at low frequency with the ions held, on the structure from r²SCAN+rVV10", "program": "The DFT code, with our own scripts for the figures over directions", "known_error": "In our tests on CdTe, ZnGeP₂, GaAs and ZnO, whose gaps in r²SCAN are under 1.5 eV, the largest entries were 1.2, 1.2, 1.35 and 3.2 times those measured with infrared light (ZnO's by Zu et al., arXiv:2304.14532), and a smaller entry was far rougher."}, "notes": ["The response has local fields but no excitons, and keeps r²SCAN's own gap, which is about 0.8 eV on its k-mesh, though a mesh can miss the band edges.", "d is half of χ⁽²⁾, in Voigt's notation with x, y and z along a, b and c. Symmetry, and Kleinman's at low frequency, gives the entries that aren't listed, and all change sign in the inverted crystal.", "A powder's d is Kurtz and Perry's root mean square over orientations, which ignores phase matching. The largest d is a size, without its sign.", "A direction in square brackets is a lattice vector's.", "The values leave out spin–orbit coupling.", "The remaining notes are on the crystal's structure and ground state.", "Without spin–orbit coupling, a narrow gap in r²SCAN+rVV10 of a compound of Sb, Te, Hg or Tl can be too wide as well as too narrow.", "With spin–orbit coupling a gap in r²SCAN+rVV10 is usually too narrow, so it needn't be nearer the real one than the gap without."], "values": {"powder_d_pm_per_V": 135, "largest_d_with_pump_and_harmonic_polarised_alike_pm_per_V": 185, "light_polarised_for_that_d": "along [201]", "d_pm_per_V": {"d31": -160}, "refractive_indices_for_light_polarised": {"across c": 3.518, "along c": 3.515}, "miller_ratio_pm_per_V": 0.092}, "structure": {"cell": {"a": 4.338, "c": 6.129}, "sites": [["Ga", "1a", 0, 0, 0], ["Al", "1c", 0.5, 0.5, 0.5], ["Sb", "2g", 0, 0.5, 0.2487]], "relaxed_in": "r²SCAN+rVV10", "starting_structure": "an ordered model of a disordered alloy, made by putting other elements into a structure from the Materials Project or the Crystallography Open Database and relaxing it with the learned potential PET-OMat"}, "ground_state": {"method": "r²SCAN+rVV10", "program": "dft", "energy_above_hull_meV_per_atom": 4, "magnetic_order": "none"}, "notes_on_the_results": {"notes": ["Miller's ratio is the powder's d over the cube of the mean linear susceptibility. The run bounds its own numerical error at 0.33 pm/V in an entry of d."]}, "run_times": {"this_property": ["r²SCAN DFPT Raman tensors and χ⁽²⁾ with their ground state (4 atoms, 144 k-points, 1,960-point k-mesh for the density and further k-points of its own for the field's response): 2.8 min on 16 vCPUs (AMD EPYC)."]}}